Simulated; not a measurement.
{"formula": "Hf3GeO8", "space_group": "P-43m", "property": "vacancy", "of": {"defect": "Hf vacancy", "charge": 0}, "method": {"name": "r²SCAN supercell, relaxed in a fixed cell", "program": "dft", "known_error": "In 25 pure metals the vacancy's energy was 0.3 eV from the measured one on average and up to 1.1 eV off, and five vacancies other than O's in compounds with a gap were 0.2 to 1.1 eV too low; no alloy or metallic compound was checked, and of magnetic compounds only two oxides, whose O vacancies were 0.3 and 0.9 eV too high."}, "notes": ["Those differ slightly, which adds to the error of any difference between the runs, and can by itself fail a check.", "It is in a supercell of 96 atoms that repeats every 10.1 Å.", "In the compound the chemical potential of Hf is at most its element's, and wherever it is lower, the vacancy costs less by as much.", "Only the neutral defect was calculated, though in a crystal with a gap a charged one may cost less.", "The values leave out spin–orbit coupling.", "The remaining notes are on the crystal's structure and ground state.", "The gap in r²SCAN is typically 20 to 30% too narrow, by our tests."], "caution": "Some of these results are doubtful; see the notes after them.", "values": {"formation_energy_with_its_atom_put_in_its_element_eV": 16.29, "the_same_with_no_atom_moved_eV": 19.01, "element_as": "hcp Hf (space group P6_3/mmc)", "change_of_net_moment_muB": 2.0}, "structure": {"cell": {"a": 5.036}, "sites": [["Hf", "3c", 0, 0.5, 0.5], ["Ge", "1a", 0, 0, 0], ["O", "4e", 0.2043, 0.2043, 0.2043], ["O", "4e", 0.6997, 0.6997, 0.6997]], "relaxed_in": "r²SCAN", "starting_structure": "a calculated one from the Alexandria database"}, "ground_state": {"method": "r²SCAN", "program": "dft", "energy_above_hull_meV_per_atom": 13, "magnetic_order": "none"}, "notes_on_the_results": {"notes": ["Relaxing moves the nearest atoms: 8 O by between 0.38 Å inwards and 0.42 Å outwards. The distances that shorten by 0.4 Å or more, to under 3.6 Å, are 1 O–O from 2.85 to 1.31 Å, 4 Hf–O from 3.80 to 3.21 Å and 2 O–O from 4.32 to 3.56 Å.", "The crystal's gap in r²SCAN is 4.90 eV, and the vacancy leaves 1.0 electrons in it, about 0.3 eV above the valence band, and 1.0 empty states in it, about 1.0 eV above the valence band, and 1.0 empty states in it, about 1.4 eV above the valence band.", "Many real oxides, nitrides and halides trap a hole on one or two anions beside a cation's vacancy, and a functional without exact exchange tends to spread it. So such a vacancy's empty levels may lie much deeper in the gap, and nothing here shows that it is a shallow acceptor.", "A learned potential (PET-OMat) gave DFT its first guess. It also pushed the atoms around this vacancy to look for other minima, and the lowest that it reached in that way led DFT to the form that counts. Such a search can miss a still lower one. Six further starting structures for DFT had a new bond or two between the vacancy's anions. Those gave no clearly lower form. Also relaxed: the same site from a starting structure with bonded anions, 0.50 eV higher (its largest move is O's 1.74 Å, its shortest new contact is O–O at 1.44 Å and its highest filled level lies about 0.5 eV above the valence band); the same site from the undistorted crystal, 1.04 eV higher (its largest move is O's 0.31 Å); the same site from a starting structure with bonded anions, 1.43 eV higher (its largest move is O's 1.01 Å and its shortest new contact is O–O at 1.47 Å); the same site from a starting structure with bonded anions, 1.47 eV higher; the same site from a starting structure with bonded anions, 1.56 eV higher; the same site from a starting structure with bonded anions, 1.63 eV higher."]}, "run_times": {"this_property": ["The learned potential PET-OMat, relaxations of a supercell with a vacancy (95 atoms, 1 defect position): 71 s on 16 vCPUs (AMD EPYC).", "r²SCAN relaxation in a fixed cell, 14 runs (2×2×2 k-mesh): from 71 s (96 atoms, 6 steps) to 4.1 min (95 atoms, spin-polarised, 10 steps) on 16 vCPUs (AMD EPYC), summing to 36 min.", "r²SCAN single point, 21 runs (95 atoms, spin-polarised): from 63 s to 3.3 min (both of those: 2×2×2 k-mesh) on 16 vCPUs (AMD EPYC), summing to 32 min.", "r²SCAN single point, 2 runs (12 atoms): 7 s (4×4×4 k-mesh) and 10 s (6×6×6 k-mesh) on 4 vCPUs (AMD EPYC).", "r²SCAN single point, 4 runs (95 atoms, 2×2×2 k-mesh, spin-polarised): 6.8 to 13 min each on 16 vCPUs (AMD EPYC), summing to 35 min.", "Together these used 28 vCPU-hours.", "Its runs, timed or not, include those on the perfect crystal, but not any shared ones behind its element's energy."]}}